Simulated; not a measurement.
{"molecule": "RhCl2(NH2)", "what": "How amidodichlororhodium ionises, takes up an electron and breaks into ions, in the gas", "formula": "H2Cl2NRh", "ligands": {"NH2": "amido"}, "about": "Each species is calculated as one molecule in vacuum, in its lowest form found. Molecules are chosen to fill series, and some have never been made.", "series": ["The ions of MCl2(NH2), in the gas", "The ions of Rh(NH2)X2, in the gas", "The ions of RhCl2X, in the gas", "The ions of RhClₙ(NH2), in the gas", "The ions of RhCl₃₋ₙ(NH2)ₙ, in the gas", "Ions by the loss of Cl from MCl2(NH2), in the gas", "Ions by the loss of X from Rh(NH2)X2, in the gas", "Ions by the loss of Cl from RhCl2X, in the gas", "Ions by the loss of NH2 from MCl2(NH2), in the gas", "Ions by the loss of NH2 from Rh(NH2)X2, in the gas", "Ions by the loss of X from RhCl2X, in the gas", "Ions by the loss of NH2 from RhClₙ(NH2), in the gas"], "method": {"program": "PySCF 2.15.1, with density fitting. Our own code converges most of its orbitals, by direct minimisation, moves the atoms, and does some of its sums in a faster order.", "structures": "Relaxed in ωB97X-D3(BJ) and def2-TZVP (def2-SVP on C and H past 12 atoms), with core potentials beyond Kr, and with diffuse s and p functions for an anion. Differences of its forces gave the harmonic vibrations. Hirshfeld's charges and spins rest on spherical, spin-restricted Hartree–Fock atoms in their ground configurations, with fractional fillings.", "search": "A neutral's shapes, conformers and spins were searched with the learned potential OrbMol-v2, and then with DFT. Each ion was relaxed in its likely spins, first in def2-SVP, from the neutral's structure, from forms that the potential proposed and, with up to 8 atoms, from stretched and bent ones. It's the lowest form that any start reached, even if its bonds changed. Other isomers weren't searched for, and may lie lower.", "energies": "Differences of single points on those structures, with all electrons and scalar relativity (X2C), in x2c-TZVPPall with diffuse s, p and d functions (on H, x2c-TZVPall with a diffuse s). Each electronic state is the lowest found in ωB97X-D3(BJ), and the other methods start from it. Open shells are unrestricted, and so is a singlet where that was found to lower it. The main method is ωB97M-V, whose VV10 term is added after convergence, and B2GP-PLYP is a double hybrid. Each species has the spin that is lowest in ωB97M-V, unless all three other functionals put another lower. PBE0, and r²SCAN more so, tend to spread a hole or an extra electron too widely, which makes such ions too stable. An anion counts only if it holds its electron, in ωB97M-V and at its own structure, since the energy of one that doesn't depends on the basis.", "CCSD(T)": "On BHandHLYP's determinant of the same state, in x2c-QZVPPall with diffuse s to f functions (on H, x2c-TZVPPall with diffuse s and p). The empty orbitals are cut to the natural ones with fillings over about 10⁻⁴, and MP2 adds the rest. The valence is correlated, with the outer core of groups 1 to 12 and the filled d shell of groups 13 and 14. It isn't extrapolated to a complete basis.", "shared_terms": "Every method's value includes the same spin–orbit shift, from two-component X2C with Boettger's screening, in a split-valence basis, with 30% exact and 70% non-collinear Slater exchange, whose spin part is scaled where a transition metal's spin would otherwise change. In tests that scaling itself lowered a state by up to 0.14 eV (2% of an ionisation energy), and which states had it isn't recorded. The shift can also miss much of a degenerate level's lowering, which matters most in small radicals of heavy metals. Adiabatic values and thresholds are for 0 K, with the same unscaled zero-point energies. Vertical ones have none. An affinity is positive where the anion lies below the neutral.", "neutrals_whose_search_was_refined_in_PBE0-D3(BJ)_in_dft": ["RhCl2(NH2)", "RhCl2", "NH2"]}, "checks_against_measurements": ["On 24 measured vertical ionisation energies of transition metals' compounds (d⁰ and d¹⁰ halides and oxides, metallocenes and two carbonyls), ωB97M-V is off by a mean of 0.22 eV (2.3%), which passes the limit of 5% that was set beforehand, as do its trends. It had no case like this one, so this counts as unchecked.", "On 23 measured adiabatic ionisation energies of transition metals' compounds (small oxides, carbonyls, Cp compounds and three monofluorides), ωB97M-V is off by a mean of 0.22 eV (2.9%), which passes the limit of 5% that was set beforehand, as do its trends. It had no case like this one, so this counts as unchecked.", "On 36 measured adiabatic electron affinities of transition metals' compounds (mostly oxides and carbonyls, with only two halides), ωB97M-V is off by a mean of 0.20 eV (9.8%), which passes the limit of 12% that was set beforehand, as do its trends. It had no case like this one, so this counts as unchecked.", "On 14 measured vertical detachment energies (two thirds of them of metal halides' closed-shell anions), ωB97M-V is off by a mean of 0.13 eV (2.7%), but that is too few to judge. It gave no value for 1 more. Its mean signed error is -2.0%, and its largest is 0.22 eV. Its differences between related molecules are 17% off, and 5 of the 5 that are clearly not zero have the right sign. The other methods' mean errors are PBE0-D3(BJ) 11.1% on 14, r²SCAN-D4 15.0% on 14, B2GP-PLYP-D3(BJ) 5.4% on 14, CCSD(T) 1.2% on 14.", "On 16 measured thresholds of dissociative ionisation (of halomethanes, three hydrides and three carbonyls), ωB97M-V is off by a mean of 0.25 eV (2.1%), which passes the limit of 3% that was set beforehand, as do its trends. It had no case like this one, so this counts as unchecked.", "Vertical affinities and the other thresholds have no check of their own."], "check_of_the_search": "120 of these molecules, of up to 25 atoms, were drawn at random and calculated again from other starts, with twice the search. Of 63 main-group ones, 59 kept their ionisation energies and adiabatic affinity within 0.05 eV (about 0.5% of an ionisation energy), and in 1 a value changed by over 0.2 eV or only one search found the ion. Of 57 with a transition metal, 54 kept their ionisation energies and adiabatic affinity within 0.05 eV (about 0.5% of an ionisation energy), and in none a value changed by over 0.2 eV or only one search found the ion.", "check_in_a_second_code": "Psi4 1.11 repeated ωB97M-V's single points for 56 small molecules drawn at random, from its own first guess and with no search for the electronic state. Of 99 adiabatic ionisation energies and affinities, 88 agree within 0.02 eV (about 0.2% of an ionisation energy, or 1% of an affinity), and 9 differ by over 0.1 eV. In 8 of those Psi4's total energies are the higher, as they would be if it stopped in a higher state. The median difference is 0.3 meV. ", "doubts": ["Some of these results are doubtful; see the notes after them."], "ionisation": {"vertical_ionisation_energy": {"eV": {"ωB97M-V": 9.35, "PBE0-D3(BJ)": 9.08, "r²SCAN-D4": 8.74, "B2GP-PLYP-D3(BJ)": 9.53, "CCSD(T)": 9.33}, "agreement": "They agree on its sign, and span 0.79 eV (8% of ωB97M-V's).", "of_which_eV": {"spin–orbit": -0.04}}, "adiabatic_ionisation_energy": {"eV": {"ωB97M-V": 9.27, "PBE0-D3(BJ)": 9.0, "r²SCAN-D4": 8.69, "B2GP-PLYP-D3(BJ)": 9.05, "CCSD(T)": 9.13}, "agreement": "They agree on its sign, and span 0.58 eV (6% of ωB97M-V's).", "of_which_eV": {"zero-point": 0.01, "spin–orbit": -0.02}}, "the_ion's_relaxation_from_the_neutral's_structure_in_ωB97M-V_eV": -0.11, "the_orbital_that_is_emptied_in_ωB97M-V": {"percent_on": {"Rh 4d": 68, "Cl 3p": 27, "Rh 5s": 4}, "rms_radius_Å": 1.5, "without_that_electron_it_is_a": "doublet"}}, "attachment": {"vertical_electron_affinity": {"eV": {"ωB97M-V": 2.19, "PBE0-D3(BJ)": 2.05, "r²SCAN-D4": 1.87, "B2GP-PLYP-D3(BJ)": 1.92, "CCSD(T)": 2.03}, "agreement": "They agree on its sign, and span 0.32 eV (15% of ωB97M-V's).", "of_which_eV": {"spin–orbit": 0.03}}, "adiabatic_electron_affinity": {"eV": {"ωB97M-V": 3.28, "PBE0-D3(BJ)": 2.98, "r²SCAN-D4": 2.82, "B2GP-PLYP-D3(BJ)": 2.83, "CCSD(T)": 3.01}, "agreement": "They agree on its sign, and span 0.46 eV (14% of ωB97M-V's).", "of_which_eV": {"zero-point": 0.03, "spin–orbit": 0.03}}, "anion's_vertical_detachment_energy": {"eV": {"ωB97M-V": 3.45, "PBE0-D3(BJ)": 3.2, "r²SCAN-D4": 2.98, "B2GP-PLYP-D3(BJ)": 3.4, "CCSD(T)": 3.37}, "agreement": "They agree on its sign, and span 0.47 eV (14% of ωB97M-V's).", "of_which_eV": {"spin–orbit": -0.01}}, "the_ion's_relaxation_from_the_neutral's_structure_in_ωB97M-V_eV": -1.06, "the_extra_electron's_orbital_in_the_relaxed_anion_in_ωB97M-V": {"percent_on": {"Rh 4d": 78, "Cl 3p": 21}, "rms_radius_Å": 1.5, "without_that_electron_it_is_a": "triplet"}}, "breaking": {"a_threshold_is": "The least energy that an electron has to bring, for two parts at rest in their lowest forms. An ion can appear later than that, since no barrier or rate of breaking is calculated, and attachment happens only at the molecule's resonances, which aren't calculated either. A negative threshold means that the step gives out energy. To break a bond into neutrals or an ion pair, an electron usually has to excite the molecule first, which can take several eV more than the energy given. Only the breaks that are listed were calculated, and another, such as one within a ligand or the loss of H2 or HX, may need less.", "breaks": [{"parts": [{"species": "RhCl(NH2)", "name": "amidochlororhodium", "spins": {"RhCl(NH2)": "doublet", "RhCl(NH2)⁺": "triplet", "RhCl(NH2)⁻": "triplet"}, "in_ωB97M-V_eV": {"adiabatic ionisation energy": 8.8, "adiabatic electron affinity": 2.41}}, {"species": "Cl", "name": "chlorine atom", "spins": {"Cl": "doublet", "Cl⁺": "triplet", "Cl⁻": "singlet"}, "in_ωB97M-V_eV": {"adiabatic ionisation energy": 12.99, "adiabatic electron affinity": 3.59}}], "thresholds": [{"bond dissociation energy at 0 K": "RhCl2(NH2) → RhCl(NH2) + Cl", "eV": {"ωB97M-V": 2.65, "PBE0-D3(BJ)": 2.88, "r²SCAN-D4": 3.19, "B2GP-PLYP-D3(BJ)": 3.01, "CCSD(T)": 2.93}, "agreement": "They agree on its sign, and span 0.54 eV (20% of ωB97M-V's).", "of_which_eV": {"zero-point": -0.05, "spin–orbit": -0.1}}, {"dissociative ionisation": "e⁻ + RhCl2(NH2) → RhCl(NH2)⁺ + Cl + 2 e⁻", "eV": {"ωB97M-V": 11.44, "PBE0-D3(BJ)": 11.47, "r²SCAN-D4": 11.61, "B2GP-PLYP-D3(BJ)": 11.85, "CCSD(T)": 11.65}, "agreement": "They agree on its sign, and span 0.41 eV (4% of ωB97M-V's).", "of_which_eV": {"zero-point": -0.05, "spin–orbit": -0.09}, "dissociation_energy_of_RhCl2(NH2)⁺_into_these_in_ωB97M-V_eV": 2.17}, {"dissociative ionisation": "e⁻ + RhCl2(NH2) → RhCl(NH2) + Cl⁺ + 2 e⁻", "eV": {"ωB97M-V": 15.63, "PBE0-D3(BJ)": 15.86, "r²SCAN-D4": 16.22, "B2GP-PLYP-D3(BJ)": 15.9, "CCSD(T)": 15.84}, "agreement": "They agree on its sign, and span 0.59 eV (4% of ωB97M-V's).", "of_which_eV": {"zero-point": -0.05, "spin–orbit": -0.08}, "dissociation_energy_of_RhCl2(NH2)⁺_into_these_in_ωB97M-V_eV": 6.36}, {"dissociative attachment": "e⁻ + RhCl2(NH2) → RhCl(NH2)⁻ + Cl", "eV": {"ωB97M-V": 0.24, "PBE0-D3(BJ)": 0.56, "r²SCAN-D4": 0.87, "B2GP-PLYP-D3(BJ)": 0.6, "CCSD(T)": 0.5}, "agreement": "They agree on its sign, and span 0.63 eV (262% of ωB97M-V's).", "of_which_eV": {"zero-point": -0.12, "spin–orbit": -0.1}, "dissociation_energy_of_RhCl2(NH2)⁻_into_these_in_ωB97M-V_eV": 3.51}, {"dissociative attachment": "e⁻ + RhCl2(NH2) → RhCl(NH2) + Cl⁻", "eV": {"ωB97M-V": -0.94, "PBE0-D3(BJ)": -0.64, "r²SCAN-D4": -0.38, "B2GP-PLYP-D3(BJ)": -0.5, "CCSD(T)": -0.59}, "agreement": "They agree on its sign, and span 0.56 eV (60% of ωB97M-V's).", "of_which_eV": {"zero-point": -0.05, "spin–orbit": -0.06}, "dissociation_energy_of_RhCl2(NH2)⁻_into_these_in_ωB97M-V_eV": 2.34}, {"ion pair": "e⁻ + RhCl2(NH2) → RhCl(NH2)⁺ + Cl⁻ + e⁻", "eV": {"ωB97M-V": 7.86, "PBE0-D3(BJ)": 7.95, "r²SCAN-D4": 8.04, "B2GP-PLYP-D3(BJ)": 8.34, "CCSD(T)": 8.12}, "agreement": "They agree on its sign, and span 0.48 eV (6% of ωB97M-V's).", "of_which_eV": {"zero-point": -0.05, "spin–orbit": -0.05}}]}, {"parts": [{"species": "RhCl2", "name": "rhodium dichloride", "spins": {"RhCl2": "quartet", "RhCl2⁺": "quintet", "RhCl2⁻": "triplet"}, "in_ωB97M-V_eV": {"adiabatic ionisation energy": 10.34, "adiabatic electron affinity": 3.38}}, {"species": "NH2", "name": "amino radical", "spins": {"NH2": "doublet", "NH2⁺": "triplet", "NH2⁻": "singlet"}, "in_ωB97M-V_eV": {"adiabatic ionisation energy": 11.11, "adiabatic electron affinity": 0.67}}], "thresholds": [{"bond dissociation energy at 0 K": "RhCl2(NH2) → RhCl2 + NH2", "eV": {"ωB97M-V": 1.96, "PBE0-D3(BJ)": 2.09, "r²SCAN-D4": 2.31, "B2GP-PLYP-D3(BJ)": 2.47, "CCSD(T)": 2.32}, "agreement": "They agree on its sign, and span 0.51 eV (26% of ωB97M-V's).", "of_which_eV": {"zero-point": -0.2, "spin–orbit": -0.02}}, {"dissociative ionisation": "e⁻ + RhCl2(NH2) → RhCl2⁺ + NH2 + 2 e⁻", "eV": {"ωB97M-V": 12.3, "PBE0-D3(BJ)": 12.08, "r²SCAN-D4": 11.99, "B2GP-PLYP-D3(BJ)": 12.38, "CCSD(T)": 12.44}, "agreement": "They agree on its sign, and span 0.45 eV (4% of ωB97M-V's).", "of_which_eV": {"zero-point": -0.19, "spin–orbit": -0.06}, "dissociation_energy_of_RhCl2(NH2)⁺_into_these_in_ωB97M-V_eV": 3.02}, {"dissociative ionisation": "e⁻ + RhCl2(NH2) → RhCl2 + NH2⁺ + 2 e⁻", "eV": {"ωB97M-V": 13.06, "PBE0-D3(BJ)": 13.18, "r²SCAN-D4": 13.39, "B2GP-PLYP-D3(BJ)": 13.55, "CCSD(T)": 13.44}, "agreement": "They agree on its sign, and span 0.49 eV (4% of ωB97M-V's).", "of_which_eV": {"zero-point": -0.26, "spin–orbit": -0.02}, "dissociation_energy_of_RhCl2(NH2)⁺_into_these_in_ωB97M-V_eV": 3.79}, {"dissociative attachment": "e⁻ + RhCl2(NH2) → RhCl2⁻ + NH2", "eV": {"ωB97M-V": -1.42, "PBE0-D3(BJ)": -1.09, "r²SCAN-D4": -0.87, "B2GP-PLYP-D3(BJ)": -0.99, "CCSD(T)": -1.06}, "agreement": "They agree on its sign, and span 0.55 eV (39% of ωB97M-V's).", "of_which_eV": {"zero-point": -0.21, "spin–orbit": -0.05}, "dissociation_energy_of_RhCl2(NH2)⁻_into_these_in_ωB97M-V_eV": 1.85}, {"dissociative attachment": "e⁻ + RhCl2(NH2) → RhCl2 + NH2⁻", "eV": {"ωB97M-V": 1.29, "PBE0-D3(BJ)": 1.55, "r²SCAN-D4": 1.78, "B2GP-PLYP-D3(BJ)": 1.83, "CCSD(T)": 1.6}, "agreement": "They agree on its sign, and span 0.54 eV (42% of ωB97M-V's).", "of_which_eV": {"zero-point": -0.21, "spin–orbit": -0.02}, "dissociation_energy_of_RhCl2(NH2)⁻_into_these_in_ωB97M-V_eV": 4.56}, {"ion pair": "e⁻ + RhCl2(NH2) → RhCl2⁻ + NH2⁺ + e⁻", "eV": {"ωB97M-V": 9.68, "PBE0-D3(BJ)": 10.0, "r²SCAN-D4": 10.21, "B2GP-PLYP-D3(BJ)": 10.09, "CCSD(T)": 10.06}, "agreement": "They agree on its sign, and span 0.53 eV (5% of ωB97M-V's).", "of_which_eV": {"zero-point": -0.27, "spin–orbit": -0.05}}]}], "notes": ["In ωB97M-V the lowest dissociative ionisation here is e⁻ + RhCl2(NH2) → RhCl(NH2)⁺ + Cl + 2 e⁻, at 11.44 eV. It's the lowest in the other methods too.", "In ωB97M-V the lowest dissociative attachment here is e⁻ + RhCl2(NH2) → RhCl2⁻ + NH2, at -1.42 eV. It's the lowest in the other methods too."]}, "structures": [{"species": "RhCl2(NH2)", "spin": "singlet", "spins_relaxed": ["singlet", "triplet"], "electronic_energies_of_other_low_spins_over_this_one_eV": {"triplet": {"ωB97M-V": -0.02, "PBE0-D3(BJ)": 0.02, "r²SCAN-D4": 0.01, "B2GP-PLYP-D3(BJ)": 0.29}}, "in_ωB97X-D3(BJ)": {"parts": [{"part": "Rh", "count": 1, "Hirshfeld_charge_e": 0.36}, {"part": "Cl", "count": 2, "distances_Å": {"Rh–Cl": 2.177}, "Hirshfeld_charge_e": -0.22}, {"part": "NH2", "count": 1, "distances_Å": {"Rh–N": 1.762}, "Hirshfeld_charge_e": 0.08}], "angles_degrees": {"Cl–Rh–Cl": [123], "Cl–Rh–N": [118, 119]}, "zero_point_energy_eV": 0.776, "harmonic_wavenumbers_cm⁻¹": "62 99 174 387 432 501 566 774 826 1543 3513 3642", "atoms_Å": "Rh 0.000 0.000 0.000; Cl -1.997 0.455 -0.739; Cl 0.655 0.479 2.020; N 1.138 -0.790 -1.088; H 1.759 -0.260 -1.689; H 1.208 -1.800 -1.146"}}, {"species": "RhCl2(NH2)⁺", "spin": "doublet", "⟨S²⟩_in_ωB97M-V": 0.77, "spins_relaxed": ["doublet", "quartet", "sextet"], "electronic_energies_of_other_low_spins_over_this_one_eV": {"quartet": {"ωB97M-V": 0.34, "PBE0-D3(BJ)": 0.33, "r²SCAN-D4": 0.34, "B2GP-PLYP-D3(BJ)": 0.67}}, "starts_relaxed": {"by the learned potential": 48, "by DFT": 16}, "in_ωB97X-D3(BJ)": {"parts": [{"part": "Rh", "count": 1, "Hirshfeld_charge_e": 0.63, "Hirshfeld_spin": 0.7}, {"part": "Cl", "count": 2, "distances_Å": {"Rh–Cl": 2.112}, "Hirshfeld_charge_e": 0.05, "Hirshfeld_spin": 0.21}, {"part": "NH2", "count": 1, "distances_Å": {"Rh–N": 1.761}, "Hirshfeld_charge_e": 0.27, "Hirshfeld_spin": -0.11}], "angles_degrees": {"Cl–Rh–Cl": [132], "Cl–Rh–N": [114]}, "zero_point_energy_eV": 0.789, "harmonic_wavenumbers_cm⁻¹": "75 116 194 443 473 498 691 820 833 1543 3451 3585", "atoms_Å": "Rh 0.000 0.000 0.000; Cl -1.997 -0.048 -0.684; Cl 0.880 0.807 1.742; N 1.148 -0.781 -1.083; H 1.621 -0.263 -1.824; H 1.374 -1.772 -0.998"}}, {"species": "RhCl2(NH2)⁻", "spin": "doublet", "⟨S²⟩_in_ωB97M-V": 0.75, "spins_relaxed": ["doublet", "quartet"], "electronic_energies_of_other_low_spins_over_this_one_eV": {"quartet": {"ωB97M-V": 0.53, "PBE0-D3(BJ)": 0.48, "r²SCAN-D4": 0.47, "B2GP-PLYP-D3(BJ)": 0.54}}, "starts_relaxed": {"by the learned potential": 44, "by DFT": 15}, "in_ωB97X-D3(BJ)": {"parts": [{"part": "Rh", "count": 1, "Hirshfeld_charge_e": 0.19, "Hirshfeld_spin": 0.82}, {"part": "Cl", "count": 2, "distances_Å": {"Rh–Cl": 2.34}, "Hirshfeld_charge_e": -0.5, "Hirshfeld_spin": 0.0}, {"part": "NH2", "count": 1, "distances_Å": {"Rh–N": 1.868}, "Hirshfeld_charge_e": -0.2, "Hirshfeld_spin": 0.17}], "angles_degrees": {"Cl–Rh–Cl": [170], "Cl–Rh–N": [95]}, "zero_point_energy_eV": 0.748, "harmonic_wavenumbers_cm⁻¹": "108 119 148 285 317 374 492 690 868 1519 3519 3635", "atoms_Å": "Rh 0.000 0.000 0.000; Cl -1.911 -0.333 -1.308; Cl 1.725 0.678 1.428; N 1.101 -1.064 -1.070; H 2.087 -0.837 -1.030; H 0.778 -1.191 -2.022"}}], "notes_on_the_results": {"doubts": ["ωB97M-V is 0.38 eV from CCSD(T) for e⁻ + RhCl2(NH2) → RhCl2 + NH2⁺ + 2 e⁻ (and over 0.35 eV for 3 more thresholds), so the main value is unsure.", "CCSD(T) is unsure, since its triples move it by 0.75 eV for e⁻ + RhCl2(NH2) → RhCl2⁻ + NH2⁺ + e⁻ (and over 0.6 eV for 3 more thresholds).", "The methods disagree on the spin of RhCl2(NH2): the triplet is lower in ωB97M-V, by up to 0.02 eV. The relaxed RhCl2(NH2) is taken as the singlet in every method.", "In the reference determinant of CCSD(T), RhCl2(NH2)⁺ is a mixture of spins (⟨S²⟩ is 0.91, against 0.75 for a pure doublet), which makes CCSD(T) less sure.", "The methods disagree on the spin of RhCl(NH2): the quartet is lower in PBE0-D3(BJ) and r²SCAN-D4, by up to 0.05 eV. The relaxed RhCl(NH2) is taken as the doublet in every method.", "The methods disagree on the spin of RhCl2⁺: the triplet is lower in ωB97M-V, by up to 0.05 eV. The relaxed RhCl2⁺ is taken as the quintet in every method.", "In the reference determinant of B2GP-PLYP-D3(BJ), RhCl2(NH2)⁺ at the neutral's structure is a mixture of spins (⟨S²⟩ is 1.09, against 0.75 for a pure doublet), which makes B2GP-PLYP-D3(BJ) less sure.", "In B2GP-PLYP-D3(BJ), RhCl2(NH2)⁺ at the neutral's structure slid away from the electronic state that it started in."]}, "run_times": ["ωB97X-D3(BJ) relaxations of a neutral species, with its vibrations, and its single points in four functionals and with spin–orbit coupling, and its ions at that structure, its Hartree–Fock orbitals and its dipole in small fields, in PySCF, 5 runs (1 to 6 atoms): 20 to 985 s each on 4 vCPUs (AMD EPYC).", "CCSD(T) in a quadruple-zeta basis, in PySCF, 6 runs (6 atoms): 195 to 1,889 s each on 16 vCPUs (AMD EPYC, Intel Xeon).", "search over the ions' shapes, conformers and spins, with the learned potential OrbMol-v2, 4 runs (3 to 6 atoms): 16 to 51 s each on 4 vCPUs (AMD EPYC).", "ωB97X-D3(BJ) relaxations of a cation, with its vibrations, and its single points in four functionals and with spin–orbit coupling, in PySCF, 5 runs (1 to 6 atoms): 14 to 1,929 s each on 4 vCPUs (AMD EPYC).", "ωB97X-D3(BJ) relaxations of an anion, with its vibrations, and its single points in four functionals and with spin–orbit coupling, in PySCF, 5 runs (1 to 6 atoms): 13 to 2,274 s each on 4 vCPUs (AMD EPYC, Intel Xeon).", "search over shapes, conformers and spins, with the learned potential OrbMol-v2 (5 atoms): 25 s on 4 vCPUs (AMD EPYC).", "CCSD(T) in a quadruple-zeta basis, in PySCF, 12 runs (3 to 5 atoms): 326 to 671 s each on 8 vCPUs (AMD EPYC, Intel Xeon).", "CCSD(T) in a quadruple-zeta basis, in PySCF, 6 runs (1 to 3 atoms): 6 to 10 s each on 4 vCPUs (AMD EPYC)."]}